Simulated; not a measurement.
{"formula": "AgInW2O8", "space_group": "P2/c", "property": "point defect", "of": {"defect": "F on O's site", "site": ["O", "4g", 0.369, 0.3961, 0.4514]}, "method": {"name": "r²SCAN supercell at one k-point, searched from several starting structures in PBEsol, relaxed in VASP, given its energies by single points in our DFT code, corrected for its size, and set against HSE06's band edges", "program": "VASP 6.6.1 for the supercells' structures, with our DFT code for their energies, our DFT code for the band edges and the permittivity, and pydefect 0.10.1 for the correction", "known_error": "Twenty donors' levels were 0.15 eV from measured ones on average, but the seven deeper than 0.1 eV were 0.4 off and the worst 1.4; formation energies were 0.5 eV off for Schottky and Frenkel pairs, nearly all in halides, and a like calculation of neutral oxygen vacancies was 0.8 eV off. All those tests but the oxygen vacancies' had VASP's energies for the supercells, and not our DFT code's. The cells weren't relaxed again in our DFT code, which would usually change the energies only slightly. A capture's relaxation and emission peak are more sensitive to that."}, "notes": ["Only the nearest neighbours are listed, so longer bonds may be left out. In such a compound of W, HSE06's gap may be too wide as well as too narrow, and the levels' depths err with it. The edges' error also passes into the formation energies of charged states, and of those with a shallow or localised carrier.", "The remaining notes are on the crystal's structure and ground state.", "r²SCAN puts Cu's and Ag's filled d levels too high, so such a compound's gap is typically 0.8 to 1.5 eV too narrow, and can close."], "caution": "Some of these results are doubtful; see the notes after them.", "values": {"host_band_gap_eV": 3.52, "stable_charges": [1, 0], "further_charges_may_be_stable": true, "transition_levels": [{"charges": "+1/0", "above_valence_band_eV": 2.67, "below_conduction_band_eV": 0.85, "kind": "electron localised at the defect"}], "formation_energy_with_fermi_level_at_valence_band_top_eV": {"+1": -0.98, "0": 1.69}, "formation_energy_with_fermi_level_in_mid_gap_eV": 0.78, "growth_for_these_energies": {"favours_the_defect": "most", "chemical_potentials_from_elements_at_0_K_eV": {"F": -2.75, "O": -1.1}, "in_equilibrium_with": ["elemental Ag", "solid WO₃ from the Materials Project", "solid InOF from the Materials Project"]}, "unpaired_electrons": {"+1": 0, "0": 1}, "capture_of_a_carrier": {"charge_before": 0, "captures": "hole", "zero_phonon_line_eV": 2.67, "relaxation_energy_eV": 0.68, "mean_phonon_energy_meV": 77, "huang_rhys_factor": 8.9, "classical_barrier_to_nonradiative_capture_eV": 1.45, "emission_peak_if_radiative_eV": 1.99, "emission_width_at_300_K_eV": 0.57}}, "structure": {"cell": {"a": 10.271, "b": 5.84, "c": 5.039, "beta": 90.84}, "sites": [["Ag", "2e", 0, 0.186, 0.25], ["In", "2f", 0.5, 0.1858, 0.25], ["W", "4g", 0.2597, 0.3223, 0.7549], ["O", "4g", 0.1476, 0.1319, 0.6197], ["O", "4g", 0.1714, 0.4051, 0.0622], ["O", "4g", 0.369, 0.3961, 0.4514], ["O", "4g", 0.3847, 0.1234, 0.8963]], "relaxed_in": "r²SCAN", "starting_structure": "a calculated one from the Materials Project"}, "ground_state": {"method": "r²SCAN", "program": "our DFT code", "energy_above_hull_meV_per_atom": 0, "magnetic_order": "none"}, "notes_on_the_results": {"notes": ["Charges from +1 to −1 were calculated, in a supercell of 96 atoms whose images lie 11.6 Å apart. There, at one mean-value k-point, away from Γ, VASP relaxed 13 defect structures with PBEsol, and then, with r²SCAN, the best at each charge that the defect held. A relaxation stops, often at its first step in the second functional, once it is predicted to gain under 4 meV more in the first or 8 meV in the second, and that gain is counted. One that runs out of steps may have up to 50 meV left. The size correction (after Kumagai and Oba) uses a static permittivity of 11.0 to 17.4 by axis. Of three sites it is on the one that is lowest at a charge of +1, by 0.04 and 0.13 eV in PBEsol. Its other charges were started only there, and on another site its levels may differ. Of the four sites that O has, only three were calculated.", "Aligned by the mean electrostatic potential, HSE06's valence-band top lies 0.81 eV below r²SCAN's, and its conduction-band bottom 0.39 eV above r²SCAN's, whose gap is 2.32 eV with the supercell's settings. These values leave out spin–orbit coupling, which narrows the ground state's gap by 0.08 eV. Unless it is said below, a deep level stays put while those edges move, so its depth changes by that edge's shift.", "The formation energies and levels are from single points in our DFT code with r²SCAN, at the same k-point, on the structures that VASP relaxed: the perfect cell's and the defect's at charges of +1, 0 and −1, and also as the trapped electron distorts it. The elements' energies are our DFT code's too, as the chemical potentials are. The structures, the spins, the orbitals that decide which states count and the relaxation that follows a capture are VASP's. So are r²SCAN's own gap and band edges above, and the energy by which the perfect crystal traps a carrier, which therefore compares only roughly with the energies here.", "At the level (+1/0) the electron is localised on a single W (one with 1 F and 5 O neighbours). Its energy is taken from the orbital that it fills, in the distorted cell with that orbital empty, since r²SCAN would spread it out, and moves with the conduction-band bottom from r²SCAN to HSE06. It isn't known whether the defect can turn negative, since no starting structure put a second electron into the first one's distortion.", "At a charge of +1, it has 1 In at 2.15 Å, 2 W at 2.15 to 2.41 Å and 1 O at 2.42 Å, where O had 2 W at 1.96 to 2.22 Å, 1 In at 2.09 Å and 1 O at 2.41 Å. At a charge of 0 the defect has the localised electron. 64% of its orbital is on one W. The W's 5 bonds to O, of 1.72 to 2.04 Å, lengthen by between 0.00 and 0.10 Å, and its bond to F, of 2.41 Å, lengthens by 0.04 Å.", "At a charge of 0 the defect can capture a hole from the valence-band top, which frees 2.67 eV. The atoms then move, by 2.0 amu^½ Å in mass-weighted distance, and give 0.68 eV to phonons, so the emission peaks at 1.99 eV. Of that relaxation, 0.24 eV is the correction for the cell's size, mostly for the ions' polarisation beyond it. The motion and its forces are only those within the cell. By the forces that set off that motion, the phonons' mean energy is 77 meV, and so the Huang–Rhys factor is 8.9. That makes the band 0.54 eV wide at half its height in the cold, and 0.57 eV at 300 K. The two states' parabolas cross 1.4 eV up, which is the classical barrier to capture without light. Any error in HSE06's gap passes into these energies. Stiff modes rule the phonons' mean energy, so the Huang–Rhys factor is a lower bound. The hole is taken from its band's edge, though by this method it first traps itself in this crystal, by 0.45 eV, which would lower the zero-phonon line by as much. In our tests in GaN, this method's emission peaks were 0.15 to 0.9 eV too low.", "At a charge of −1 the extra electrons spread widely from each of the search's usual starting structures that settled in PBEsol, whose conduction band lies too low. So four distorted starting structures were relaxed again at a k-point where that band lies 0.06 eV higher. None gave a settled structure with those electrons localised in the gap. A DX centre isn't ruled out.", "By this method an electron also traps itself in the perfect crystal, by 0.41 eV, so no more than the rest of its depth binds it to the defect.", "F₂ and O₂ are taken as no richer than at 1000 K and 1 bar, and all else is at 0 K. With the Fermi level less than 0.98 eV above the valence-band top its energy is below zero, so it would form until it had pushed the Fermi level back.", "Another form of this crystal is 3 meV per atom lower, so this one may be unstable to a distortion that this supercell can't hold."]}, "run_times": {"this_property": ["Our DFT code, r²SCAN single point (24 atoms, 36 k-points): 15 s on 4 vCPUs (AMD EPYC).", "Our DFT code, HSE06 single point with band energies (24 atoms, 36 k-points, bands at 6 k-points): 3.8 min on 16 vCPUs (AMD EPYC).", "Our DFT code, r²SCAN single point with band energies (24 atoms, 64 k-points, bands at 4 k-points): 21 s on 4 vCPUs (AMD EPYC).", "Our DFT code, r²SCAN DFPT Γ-point phonons, permittivity and Born charges with their ground state (24 atoms, 48 k-points, further k-points of its own for the field's response): 87 s on 16 vCPUs (AMD EPYC).", "pydefect, finite-size charge corrections, 21 runs: 2 to 3 s each on 4 vCPUs, summing to 49 s.", "Our DFT code, r²SCAN single point, 5 runs (96 atoms, 1 k-point): from 83 s (charged cell) to 7.0 min (spin-polarised, charged cell) on 4 vCPUs (Intel Xeon), summing to 18 min.", "Our DFT code, r²SCAN single point with band energies (24 atoms, 64 k-points, bands at 14 k-points): 38 s on 4 vCPUs (Intel Xeon).", "Its runs, timed or not, include those on the perfect crystal, and any on an element, but not those behind its hull of competing phases."]}}